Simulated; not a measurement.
{"formula": "Sc6GeTe5", "space_group": "C2/m", "property": "relaxed structure and formation energy", "method": {"name": "r²SCAN", "program": "dft", "known_error": "On compounds other than oxides and halides in our tests, it missed measured formation enthalpies by 0.06 eV per atom and volumes by 1.6% on average. Its competing phases and elements may have used any of our builds. Put on one zero, their energies agreed within 0.13 meV per atom in nine of ten, but about one magnetic run in fifty ended in another state."}, "notes": ["A learned potential took the relaxation's first steps, and DFT finished it. No distortion of lower symmetry was looked for, except any that an order of spins or orbitals brings, so the crystal may be unstable against one.", "The values with spin–orbit coupling rest on a further run, with no atom moved. All the others leave it out.", "The hull is built from a list of measured and predicted phases of these elements, in the same method. Most of those were relaxed by a learned potential and then loosely by DFT, which in a few left the potential's cell as it was.", "In our tests the cohesive energies of 22 transition metals missed by 0.4 eV per atom on average, and a compound carries its elements' errors in proportion.", "The states at the Fermi level are averaged over about 0.1 eV.", "A label such as Sc1 counts that element's sites, in the structure's order.", "The formation energy is relative to hcp Sc (ferromagnetic in r²SCAN, unlike the real metal; the moments lower that metal by about 40 meV per Sc atom), diamond Ge and trigonal Te.", "Our list of phases has no other structure of this formula, so none was compared."], "values": {"formation_energy_eV_per_atom": -1.291, "energy_above_hull_meV_per_atom": 14, "cohesive_energy_eV_per_atom": 4.57, "band_gap_eV": 0.0, "states_at_fermi_level_per_eV_per_atom": 0.64, "unenhanced_sommerfeld_coefficient_mJ_per_K2_per_mol_of_atoms": 1.51, "density_g_per_cm3": 5.45, "volume_Å3_per_atom": 24.9, "magnetic_order": "none", "formation_energy_with_spin_orbit_eV_per_atom": -1.283, "band_gap_with_spin_orbit_eV": 0.0, "states_at_fermi_level_with_spin_orbit_per_eV_per_atom": 0.64, "dimensions_of_bonding": 3, "is_polar": false, "nearest_neighbours_Å": {"Sc–Ge": 2.66, "Sc–Te": 2.92}, "neighbours": {"Sc1": "1 Ge at 2.67 Å and 5 Te (4 at 2.96 and 1 at 3.17 Å)", "Sc2": "1 Ge at 2.66 Å and 5 Te at 2.92 to 3.12 Å", "Ge": "6 Sc (4 at 2.66 and 2 at 2.67 Å) [octahedron]", "Te1": "6 Sc (4 at 2.93 and 2 at 3.17 Å)", "Te2": "6 Sc (4 at 2.95 and 2 at 2.96 Å)", "Te3": "6 Sc (2 at 2.92, 2 at 2.96 and 2 at 3.12 Å)"}, "shortest_distances_of_other_pairs_Å": {"Sc–Sc": 3.73}, "lowest_mixture_of_other_formulas": [{"formula": "Sc7Te8", "space_group": "P-1", "share_of_atoms": 0.75, "formation_energy_eV_per_atom": -1.411, "structure_is_from": "our own calculations"}, {"formula": "Sc5Ge3", "space_group": "P6_3/mcm", "share_of_atoms": 0.2, "formation_energy_eV_per_atom": -0.919, "structure_is_from": "the Materials Project"}, {"formula": "Sc3GeTe2", "space_group": "Fddd", "share_of_atoms": 0.05, "formation_energy_eV_per_atom": -1.263, "structure_is_from": "Alexandria"}], "energy_above_that_mixture_meV_per_atom": 14}, "structure": {"cell": {"a": 7.162, "b": 12.394, "c": 7.142, "beta": 109.48}, "sites": [["Sc", "4i", 0.222, 0, 0.7648], ["Sc", "8j", 0.2266, 0.1512, 0.2292], ["Ge", "2a", 0, 0, 0], ["Te", "2d", 0, 0.5, 0.5], ["Te", "4g", 0, 0.335, 0], ["Te", "4h", 0, 0.1746, 0.5]], "relaxed_in": "r²SCAN", "before_relaxation": {"source": "a calculated one from the Alexandria database", "space_group": "C2/m", "cell": {"a": 7.162, "b": 12.399, "c": 7.159, "beta": 109.43}, "sites": [["Sc", "4i", 0.2217, 0, 0.7631], ["Sc", "8j", 0.2269, 0.1519, 0.229], ["Ge", "2a", 0, 0, 0], ["Te", "2d", 0, 0.5, 0.5], ["Te", "4g", 0, 0.3356, 0], ["Te", "4h", 0, 0.1756, 0.5]]}}, "notes_on_the_results": {"notes": ["Through its 5 Te, each Sc shares edges with 8 Sc, and corners with 9 Sc (Sc–Te–Sc 79 to 180°). That count leaves out Ge.", "The relaxed crystal is itself among the listed phases, one from Alexandria.", "No lower state came from starting with parallel or opposed spins."]}, "run_times": {"relaxation_and_ground_state": ["The learned potential PET-MAD, first guess at the structure, which DFT may not use (12 atoms): 13 s on 4 vCPUs (AMD EPYC).", "r²SCAN single point, 3 runs (12 atoms): from 9 s (5×5×5 k-mesh, light settings) to 21 s (36 k-points, spin-polarised) on 4 vCPUs (AMD EPYC), summing to 41 s.", "r²SCAN single point, 9 runs: from 9 s (12 atoms, 288 k-points) to 19 s (24 atoms, 75 k-points, spin-polarised, light settings) on 16 vCPUs (AMD EPYC), summing to 2.0 min.", "r²SCAN relaxation (12 atoms, 135 k-points, 4 steps): 12 s on 16 vCPUs (AMD EPYC).", "r²SCAN single point with band energies (12 atoms, 180 k-points, bands at 241 k-points): 23 s on 16 vCPUs (AMD EPYC).", "r²SCAN single point with density of states (12 atoms, 4×4×4 k-mesh, 8×8×8 k-mesh for the density of states): 12 s on 16 vCPUs (AMD EPYC).", "r²SCAN+SOC single point with density of states (12 atoms, 4×4×4 k-mesh, 8×8×8 k-mesh for the density of states): 49 s on 16 vCPUs (AMD EPYC).", "Together these used 62 vCPU-minutes."]}}